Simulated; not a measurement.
{"formula": "HoCo2In", "space_group": "Pmma", "property": "surface energy and work function", "of": {"face": "(1 0 0)", "terminations": ["Co, with HoCoIn at 1.24 Å beneath it as cut", "HoCoIn, with Co at 1.24 Å beneath it as cut"]}, "method": {"name": "r²SCAN on a slab", "program": "our DFT code", "known_error": "In our r²SCAN tests on four faces of Fe and Ni, work functions were 0.25 to 1.0 eV too low, and Fe's mean surface energy matched measurement; other magnets' are untested."}, "notes": ["The slab was started in the crystal's magnetic order, and no other was tried at the face.", "The surface stress is rough: in our test on one face of a metal, it went from 0.8 to 1.9 N/m with the mesh and the thickness.", "The moments are sizes, for each element's outermost atoms, however deep those lie. Each is within a sphere whose radius is about 0.4 of its atom's shortest bond, so a change in that bond at the face changes the value by that alone.", "The cut breaks 13.9 Co–Co (2.42 to 2.76 Å), 13.9 Ho–Co (2.89 to 3.14 Å), 13.9 Ho–In (3.21 Å), 3.5 Co–In (2.84 Å) and 3.5 In–In (3.26 Å) bonds per nm², for the two new faces together.", "The slab's two sides differ, so its energy and stress are their means, and any pair of numbers is in the order of the terminations.", "The slab is bare and stoichiometric. A learned potential (PET-OMat) chose its cut and starting positions, from which r²SCAN relaxed it, with its middle held. A reconstruction may have been missed, and no other thickness was tried.", "The remaining notes are on the crystal's structure and ground state.", "Ho is calculated as trivalent, with its 4f electrons held in the core, so their moment and levels are left out. Its PAW file is pslibrary's, regenerated with an added f projector that was set by agreement with VASP.", "r²SCAN puts the magnetic metals Cr, Fe and Co too low in energy beside many of their compounds, so one that has been made can seem unstable, most of all where that element is among its competing phases.", "r²SCAN can give a metal moments that are too large, or that the real one lacks, and can choose the wrong order."], "caution": "The crystal's structure or ground state is in some doubt; see the notes after the results.", "structure": {"cell": {"a": 4.958, "b": 3.982, "c": 7.231}, "sites": [["Ho", "2e", 0.25, 0, 0.2882], ["Co", "2b", 0, 0.5, 0], ["Co", "2e", 0.25, 0, 0.9161], ["In", "2f", 0.25, 0.5, 0.6461]], "relaxed_in": "r²SCAN", "starting_structure": "a calculated one from the Materials Project", "slab": {"atoms": 48, "thickness_A": 14.9, "surface_cell": {"a": 3.98, "b": 14.46, "gamma": 90.0}}}, "values": {"mean_surface_energy_J_per_m2": 1.52, "work_function_eV": [4.05, 3.76], "mean_tensile_surface_stress_averaged_over_directions_N_per_m": 2.2, "outer_atoms_move_out_from_slab_middle_A": [{"Co": -0.18}, {"Ho": -0.01, "Co": -0.18, "In": 0.22}], "moment_within_spheres_of_topmost_atoms_μB": [{"Co": 2.02}, {"Co": 1.73}], "their_moment_within_spheres_in_the_crystal_μB": [{"Co": 1.89}, {"Co": 1.69}]}, "ground_state": {"method": "r²SCAN", "program": "our DFT code", "energy_above_hull_meV_per_atom": 4, "magnetic_order_without_4f_moments": "antiferromagnetic", "kind_of_order_is_decided_in_this_method": false}, "notes_on_the_results": {"notes": ["Another cut of this face gives 1.51 J/m².", "The remaining notes are on the crystal's structure and ground state.", "The magnetic order is undecided, since the lowest states are too close to rank with confidence."]}, "run_times": {"this_property": ["The learned potential PET-OMat, first guess at the structure, which DFT may not use (16 atoms): 7 s on 4 vCPUs (AMD EPYC).", "The learned potential PET-OMat, screening and relaxations of candidate slabs, 3 runs (at most 96 atoms): from 60 s (1 face) to 4.2 min (13 faces) on 16 vCPUs (AMD EPYC), summing to 7.2 min.", "Our DFT code, r²SCAN relaxation in a fixed cell, 4 runs (spin-polarised, cell with vacuum): from 53 s (16 atoms, 80 k-points, 4 steps) to 8.2 min (48 atoms, 30 k-points, 8 steps) on 16 vCPUs (AMD EPYC), summing to 17 min.", "Our DFT code, r²SCAN single point, 7 runs (spin-polarised): from 41 s (16 atoms, 770 k-points) to 12 min (48 atoms, 56 k-points, cell with vacuum) on 16 vCPUs (AMD EPYC), summing to 31 min.", "Together these used 15 vCPU-hours.", "These runs were for 4 cuts of its faces together."]}}